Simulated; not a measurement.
{"formula": "BaAg2SiSeS3", "space_group": "Cm", "property": "relaxed structure and formation energy", "method": {"name": "r²SCAN", "program": "dft", "known_error": "On compounds other than oxides and halides in our tests, it missed measured formation enthalpies by 0.06 eV per atom and volumes by 1.6% on average. Its competing phases and elements may have used any of our builds. Put on one zero, their energies agreed within 0.13 meV per atom in nine of ten, but about one magnetic run in fifty ended in another state."}, "notes": ["A learned potential took the relaxation's first steps, and DFT finished it. No distortion of lower symmetry was looked for, except any that an order of spins or orbitals brings, so the crystal may be unstable against one.", "The hull is built from a list of measured and predicted phases of these elements, in the same method. Most of those were relaxed by a learned potential and then loosely by DFT, which in a few left the potential's cell as it was.", "In our tests the cohesive energies of 22 transition metals missed by 0.4 eV per atom on average, and a compound carries its elements' errors in proportion.", "A label such as S1 counts that element's sites, in the structure's order.", "The formation energy is relative to fcc Ag, bcc Ba, diamond Si, trigonal Se and orthorhombic S₈.", "Our list of phases has no other structure of this formula, so none was compared.", "r²SCAN puts Cu's and Ag's filled d levels too high, so such a compound's gap is typically 0.6 to 1.1 eV too narrow, and can close."], "values": {"formation_energy_eV_per_atom": -1.031, "energy_above_hull_meV_per_atom": 7, "cohesive_energy_eV_per_atom": 4.01, "band_gap_eV": 1.25, "gap_is_direct": false, "least_direct_gap_eV": 1.86, "density_g_per_cm3": 4.84, "volume_Å3_per_atom": 23.87, "magnetic_order": "none", "dimensions_of_bonding": 3, "is_polar": true, "nearest_neighbours_Å": {"Si–S": 2.13, "Si–Se": 2.28, "Ag–S": 2.57, "Ba–S": 3.27}, "neighbours": {"Ag": "3 S (1 at 2.57 and 2 at 2.63 Å) and 1 Se at 2.69 Å [AgS₃Se, with angles of 94 to 146°]", "Ba": "6 S at 3.27 to 3.43 Å and 2 Se at 3.30 and 3.37 Å [BaS₆Se₂ triangular dodecahedron]", "Si": "3 S at 2.13 Å and 1 Se at 2.28 Å [SiS₃Se tetrahedron]", "Se": "1 Si at 2.28 Å, 2 Ag at 2.69 Å and 2 Ba at 3.30 and 3.37 Å", "S1": "1 Si at 2.13 Å, 2 Ag at 2.57 Å and 2 Ba at 3.27 and 3.43 Å", "S2": "1 Si at 2.13 Å, 2 Ag at 2.63 Å and 2 Ba at 3.28 and 3.34 Å"}, "shortest_distances_of_other_pairs_Å": {"Ag–Si": 3.92, "Ag–Ba": 3.94}, "lowest_mixture_of_other_formulas": [{"formula": "BaAg2SiS4", "space_group": "I222", "share_of_atoms": 0.571, "formation_energy_eV_per_atom": -1.07, "structure_is_from": "OQMD"}, {"formula": "Ag8SiSe6", "space_group": "Pmn2_1", "share_of_atoms": 0.201, "formation_energy_eV_per_atom": -0.249, "structure_is_from": "Alexandria"}, {"formula": "Ba2SiSe2S2", "space_group": "P2_1/m", "share_of_atoms": 0.156, "formation_energy_eV_per_atom": -1.82, "structure_is_from": "OQMD"}, {"formula": "BaSi2S5", "space_group": "Fd-3m", "share_of_atoms": 0.071, "formation_energy_eV_per_atom": -1.283, "structure_is_by_analogy": true}], "energy_above_that_mixture_meV_per_atom": 7}, "structure": {"cell": {"a": 8.16, "b": 9.604, "c": 6.309, "beta": 129.42}, "sites": [["Ag", "4b", 0, 0.2435, 0], ["Ba", "2a", 0.4983, 0, 0.4867], ["Si", "2a", 0.0175, 0, 0.5126], ["Se", "2a", 0.6711, 0, 0.1231], ["S", "2a", 0.0391, 0, 0.8673], ["S", "4b", 0.16, 0.1837, 0.5062]], "relaxed_in": "r²SCAN", "before_relaxation": {"source": "a calculated one from the Open Quantum Materials Database", "space_group": "Cm", "cell": {"a": 8.258, "b": 9.663, "c": 6.36, "beta": 129.67}, "sites": [["Ag", "4b", 0, 0.2433, 0], ["Ba", "2a", 0.4981, 0, 0.4942], ["Si", "2a", 0.0174, 0, 0.5175], ["Se", "2a", 0.6686, 0, 0.1305], ["S", "2a", 0.0407, 0, 0.8729], ["S", "4b", 0.1577, 0.1834, 0.5081]]}}, "notes_on_the_results": {"notes": ["Through its 1 Se and 3 S, Ag shares edges with 4 Ba, and corners with 4 Ag (Ag–S/Se–Ag 131 to 136°) and 4 Si. Through its 2 Se and 6 S, Ba shares edges with 8 Ag and 2 Si, and corners with 8 Ba and 4 Si. Through its 1 Se and 3 S, Si shares edges with 2 Ba, and corners with 8 Ag and 4 Ba.", "No moments survive from a start with parallel spins.", "The band gap is indirect, from the zone-boundary point k = (1, 0, −0.5) to Γ. The least direct gap lies at the zone-boundary point k = (1, 0, −0.5). Here k is in the reciprocal axes of the conventional cell."]}, "run_times": {"relaxation_and_ground_state": ["The learned potential PET-MAD, first guess at the structure, which DFT may not use (8 atoms): 15 s on 4 vCPUs (AMD EPYC).", "r²SCAN single point, 2 runs (8 atoms): 17 s (60 k-points, spin-polarised) and 20 s (192 k-points) on 4 vCPUs (AMD EPYC).", "r²SCAN relaxation (8 atoms, 60 k-points, 5 steps): 19 s on 4 vCPUs (AMD EPYC).", "r²SCAN single point with band energies, 2 runs (8 atoms, 60 k-points): 13 s (bands at 10 k-points) and 28 s (bands at 104 k-points) on 4 vCPUs (AMD EPYC).", "Together these used 7.5 vCPU-minutes."]}}